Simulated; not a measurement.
{"formula": "Zn4Ga2Al3", "space_group": "P3m1", "property": "electric field gradients and quadrupole couplings", "method": {"name": "r²SCAN", "program": "dft", "known_error": "In our tests on 74 crystals, 83 quadrupole couplings of various elements lay typically 10% from the measured ones, and within 25% four times in five, though small ones can be far off."}, "notes": ["The gradients are for atoms at rest. Vzz is the tensor's principal value of largest size. A coupling is the size of eQVzz/h, for the isotope's tabulated quadrupole moment Q (Stone, IAEA, INDC(NDS)-0833, 2021). A site's number counts its element's sites in the structure's order."], "caution": "Some of these results are doubtful; see the notes after them.", "structure": {"cell": {"a": 2.81, "c": 20.948}, "sites": [["Zn", "1a", 0, 0, 0], ["Zn", "1a", 0, 0, 0.2149], ["Zn", "1b", "1/3", "2/3", 0.3184], ["Zn", "1b", "1/3", "2/3", 0.5349], ["Ga", "1a", 0, 0, 0.6475], ["Ga", "1a", 0, 0, 0.8761], ["Al", "1a", 0, 0, 0.4263], ["Al", "1b", "1/3", "2/3", 0.1073], ["Al", "1b", "1/3", "2/3", 0.7631]], "relaxed_in": "r²SCAN", "starting_structure": "a calculated one from the Alexandria database"}, "values": {"sites": {"Zn1": {"Vzz_1e21_V_per_m2": -1.38, "asymmetry": 0.0, "isotope": "67Zn", "quadrupole_coupling_size_MHz": 4.07, "highest_NQR_line_MHz": 1.22}, "Zn2": {"Vzz_1e21_V_per_m2": -1.03, "asymmetry": 0.0, "isotope": "67Zn", "quadrupole_coupling_size_MHz": 3.03, "highest_NQR_line_MHz": 0.909}, "Zn3": {"Vzz_1e21_V_per_m2": -1.02, "asymmetry": 0.0, "isotope": "67Zn", "quadrupole_coupling_size_MHz": 3.02, "highest_NQR_line_MHz": 0.905}, "Zn4": {"Vzz_1e21_V_per_m2": null}, "Ga1": {"Vzz_1e21_V_per_m2": -0.62, "asymmetry": 0.0, "isotope": "69Ga", "quadrupole_coupling_size_MHz": 2.54, "highest_NQR_line_MHz": 1.27}, "Ga2": {"Vzz_1e21_V_per_m2": -2.7, "asymmetry": 0.0, "isotope": "69Ga", "quadrupole_coupling_size_MHz": 11.2, "highest_NQR_line_MHz": 5.58}, "Al1": {"Vzz_1e21_V_per_m2": 0.68, "asymmetry": 0.0, "Vzz_axis": "along c", "isotope": "27Al", "quadrupole_coupling_size_MHz": 2.4, "highest_NQR_line_MHz": 0.72}, "Al2": {"Vzz_1e21_V_per_m2": 0.49, "asymmetry": 0.0, "Vzz_axis": "along c", "isotope": "27Al", "quadrupole_coupling_size_MHz": 1.72, "highest_NQR_line_MHz": 0.517}, "Al3": {"Vzz_1e21_V_per_m2": 1.32, "asymmetry": 0.0, "Vzz_axis": "along c", "isotope": "27Al", "quadrupole_coupling_size_MHz": 4.68, "highest_NQR_line_MHz": 1.41}}}, "ground_state": {"method": "r²SCAN", "program": "dft", "energy_above_hull_meV_per_atom": 102, "magnetic_order": "none"}, "notes_on_the_results": {"notes": ["In 10²¹ V/m², Vzz comes out as −0.21 (asymmetry 0.00) at Zn4. That isn't given as a value, since it changes much with the k-points.", "At Al2, a coarser mesh of k-points changes the gradient by 5%.", "By Löwdin's projections, Al1's p orbital along the axis of Vzz holds 1.06 electrons, and the two across it 0.78 each on average; Al2's p orbital along the axis of Vzz holds 1.09 electrons, and the two across it 0.78 each on average; Al3's p orbital along the axis of Vzz holds 0.58 electrons, and the two across it 0.67 each on average. These counts move charge from anions to cations, so they compare only between sites with like neighbours, and to about 0.03 electron. In our tests such counts followed large changes of a gradient, but not always those of about 10%.", "At Zn1, Zn2, Zn3, Ga1 and Ga2, a coarser mesh of k-points may change the gradient by up to a quarter, or by 0.04 × 10²¹ V/m² where it is small."]}, "run_times": {"this_property": ["r²SCAN single point with electric field gradients, 2 runs (9 atoms): 11 s (1,521 k-points) and 18 s (3,364 k-points) on 16 vCPUs (AMD EPYC).", "r²SCAN single point (9 atoms, 867 k-points): 19 s on 4 vCPUs (AMD EPYC).", "Together these used 9.0 vCPU-minutes."]}}